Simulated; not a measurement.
{"formula": "SnSb4Se7", "space_group": "P-3m1", "property": "phonon spectrum", "method": {"name": "harmonic phonons by finite displacements in r²SCAN+rVV10", "program": "The DFT code for the forces and phonopy 4.13 for the interpolation, with our own scripts for the force constants and sums", "known_error": "In our tests of r²SCAN on insulators without moments, the highest optical frequency at Γ, without any longitudinal shift, was typically 1.3% from the measured one (91 crystals) and the entropy at 298 K 1.2% (62), with nine in ten within about 6 and 4%, but one soft polar mode was 30% too low."}, "notes": ["The force constants are from frozen waves at 4 distinct wavevectors, on a superlattice that is at least 8 Å across. One 10.5 Å across wasn't run, since it might have passed our limits on one calculation's memory, time or number of runs.", "The sums over the modes are given whether or not the crystal survives to each temperature, and leave out anharmonicity and thermal expansion.", "An instability between the calculated wavevectors could be missed, as could a weak one to a uniform strain.", "The Debye temperature is that of a Debye spectrum with the same mean frequency, and can lie far from the usual one, which rests on the sound waves.", "The dispersion's lines are in the reciprocal axes of the conventional cell, and run from Γ up to the wave that doubles the primitive cell. A point with * is interpolated, which is least sure for the lowest branches, and can make a real mode imaginary. On a superlattice under 10 Å across, a low mode with * can be off by half or more, as one was in our test of HfVGe. Without the LO–TO splitting, its longitudinal modes may be too low at ζ = 0, and any interpolated point is less sure.", "The values leave out spin–orbit coupling.", "The remaining notes are on the crystal's structure and ground state.", "The ground state's two gaps alone don't show whether spin–orbit coupling has inverted the bands."], "caution": "Some of these results are doubtful; see the notes after them.", "structure": {"cell": {"a": 4.059, "c": 22.803}, "sites": [["Sn", "1a", 0, 0, 0], ["Sb", "2d", "1/3", "2/3", 0.1619], ["Sb", "2d", "1/3", "2/3", 0.4182], ["Se", "1b", 0, 0, 0.5], ["Se", "2c", 0, 0, 0.2283], ["Se", "2d", "1/3", "2/3", 0.649], ["Se", "2d", "1/3", "2/3", 0.9211]], "relaxed_in": "r²SCAN+rVV10", "starting_structure": "a calculated one from the Alexandria database"}, "values": {"has_imaginary_modes": false, "highest_frequency_cm-1": 207, "optical_frequencies_at_gamma_cm-1": [16, 16, 27, 34, 34, 49, 49, 56, 56, 58, 63, 63, 79, 79, 83, 106, 106, 107, 130, 130, 133, 133, 134, 134, 136, 136, 147, 150, 159, 190, 196, 202, 207], "frequencies_at_zone_boundary_cm-1": {"A": [11, 11, 13, 13, 17, 19, 34, 34, 49, 49, 59, 61, 61, 65, 65, 73, 73, 82, 107, 108, 108, 130, 130, 133, 133, 135, 135, 136, 136, 150, 156, 166, 193, 195, 202, 207], "M": [24, 28, 50, 54, 58, 62, 62, 65, 67, 71, 71, 72, 74, 80, 85, 87, 93, 93, 100, 101, 109, 112, 119, 124, 126, 127, 132, 133, 137, 140, 144, 146, 165, 177, 178, 185], "L": [26, 27, 52, 53, 57, 62, 62, 65, 67, 69, 71, 72, 74, 78, 85, 91, 92, 94, 99, 103, 108, 112, 119, 125, 126, 127, 131, 134, 136, 140, 144, 146, 165, 177, 178, 185]}, "dispersion_cm-1": {"(ζ, 0, 0)": {"ζ = 0": [0, 0, 0, 16, 16, 27, 34, 34, 49, 49, 56, 56, 58, 63, 63, 79, 79, 83, 106, 106, 107, 130, 130, 133, 133, 134, 134, 136, 136, 147, 150, 159, 190, 196, 203, 207], "ζ = 1/4*": [28, 36, 43, 49, 51, 53, 54, 55, 61, 73, 76, 79, 91, 95, 97, 99, 100, 104, 111, 112, 115, 116, 116, 120, 121, 123, 126, 129, 132, 133, 138, 147, 173, 178, 180, 180], "ζ = 1/2": [24, 28, 50, 54, 58, 62, 62, 65, 67, 71, 71, 72, 74, 80, 85, 87, 93, 93, 100, 101, 109, 112, 119, 124, 126, 127, 132, 133, 137, 140, 144, 146, 165, 177, 178, 185]}, "(ζ, ζ, 0)": {"ζ = 0": [0, 0, 0, 16, 16, 27, 34, 34, 49, 49, 56, 56, 58, 63, 63, 79, 79, 83, 106, 106, 107, 130, 130, 133, 133, 134, 134, 136, 136, 147, 150, 159, 190, 196, 203, 207], "ζ = 1/3*": [43, 52, 52, 53, 53, 72, 73, 77, 77, 89, 89, 101, 105, 105, 108, 110, 110, 112, 113, 113, 117, 118, 118, 119, 119, 120, 120, 120, 122, 124, 124, 125, 156, 157, 157, 157], "ζ = 1/2": [24, 28, 50, 54, 58, 62, 62, 65, 67, 71, 71, 72, 74, 80, 85, 87, 93, 93, 100, 101, 109, 112, 119, 124, 126, 127, 132, 133, 137, 140, 144, 146, 165, 177, 178, 185]}, "(0, 0, ζ)": {"ζ = 0": [0, 0, 0, 16, 16, 27, 34, 34, 49, 49, 56, 56, 58, 63, 63, 79, 79, 83, 106, 106, 107, 130, 130, 133, 133, 134, 134, 136, 136, 147, 150, 159, 190, 196, 203, 207], "ζ = 1/4*": [7, 7, 10, 15, 15, 25, 34, 34, 49, 49, 59, 59, 59, 63, 63, 76, 76, 82, 107, 107, 107, 130, 130, 133, 133, 135, 135, 136, 136, 149, 153, 162, 191, 196, 203, 207], "ζ = 1/2": [11, 11, 13, 13, 17, 19, 34, 34, 49, 49, 59, 61, 61, 65, 65, 73, 73, 82, 107, 108, 108, 130, 130, 133, 133, 135, 135, 136, 136, 150, 156, 166, 193, 195, 202, 207]}}, "density_of_states": {"bin_width_cm-1": 20, "percent_of_modes": [0, 5, 12, 14, 13, 20, 21, 4, 8, 2, 0]}, "mean_frequency_cm-1": 103, "mean_frequency_by_element_cm-1": {"Sn": 82, "Sb": 89, "Se": 114}, "debye_temperature_of_the_mean_frequency_K": 197, "widest_gap_cm-1": 0, "zero_point_energy_meV_per_atom": 19.1, "vibrational_free_energy_meV_per_atom": {"50 K": 18, "100 K": 10, "200 K": -19, "298 K": -60, "600 K": -231, "1000 K": -517}, "vibrational_entropy_J_per_K_mol_atoms": {"50 K": 7.9, "100 K": 19.8, "200 K": 35.4, "298 K": 45.0, "600 K": 62.2, "1000 K": 74.9}, "isochoric_heat_capacity_J_per_K_mol_atoms": {"50 K": 13.1, "100 K": 20.5, "200 K": 23.7, "298 K": 24.4, "600 K": 24.8, "1000 K": 24.9}, "isochoric_specific_heat_at_298_K_J_per_g_K": 0.252, "mean_on_site_force_constant_N_per_m": {"Sn": 53, "Sb": 71, "Se": 65}, "rms_displacement_along_one_axis_at_298_K_Å": {"Sn": 0.129, "Sb": 0.14, "Se": 0.119}, "rms_displacement_along_one_axis_at_0_K_Å": {"Sn": 0.045, "Sb": 0.046, "Se": 0.046}, "rms_displacement_by_axis_at_298_K_Å": {"Sn": {"c": 0.165, "perpendicular to c": 0.106}, "Sb": {"c": 0.178, "perpendicular to c": 0.116}, "Se": {"c": 0.147, "perpendicular to c": 0.102}}}, "ground_state": {"method": "r²SCAN+rVV10", "program": "dft", "energy_above_hull_meV_per_atom": 22, "magnetic_order": "none"}, "notes_on_the_results": {"notes": ["No Born charges could be had, so the LO–TO splitting is left out near Γ, and the top of each band of modes may be too low. So may the highest frequency, and any gap between the bands may be too wide or not be real.", "The zone's boundary is listed only where a wave doubles the cell. The softest mode there has 42% of its kinetic energy on Sb, 38% on Se and 20% on Sn, and moves the atoms mostly perpendicular to c.", "The spectrum has no gap wider than 6 cm⁻¹.", "The displacements are rough, since they rest on long waves that slide layers, chains or molecules past one another.", "The remaining notes are on the crystal's structure and ground state.", "Another structure of this formula, one built by analogy with a form of SnSb₄S₇, in space group P2_1/m, lies 14 meV per atom below the crystal.", "In r²SCAN+rVV10, a gap as narrow as this crystal's is often half the real one, or less."]}, "run_times": {"this_property": ["r²SCAN+rVV10 single point (12 atoms, 200 k-points): 32 s on 4 vCPUs (Intel Xeon).", "r²SCAN+rVV10 single point, 47 runs: from 13 s (12 atoms, 200 k-points) to 2.0 min (24 atoms, 100 k-points) on 16 vCPUs, summing to 56 min.", "phonopy, phonon spectrum and thermal properties from given force constants (12 atoms): 2 s on 4 vCPUs (Intel Xeon).", "phonopy, phonon density of states from given force constants (12 atoms): 1 s on 4 vCPUs (Intel Xeon).", "phonopy, phonon dispersion from given force constants (12 atoms): 2 s on 4 vCPUs (Intel Xeon).", "Together these used 15 vCPU-hours."]}}